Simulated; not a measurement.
{"formula": "KCu4AsS4", "space_group": "P2_1", "property": "point defect", "of": {"defect": "Yb on Cu's site", "site_is_one_of": [["Cu", "2a", 0.1347, 0.4907, 0.3889], ["Cu", "2a", 0.2065, 0.143, 0.5462], ["Cu", "2a", 0.4242, 0.1156, 0.8739], ["Cu", "2a", 0.48, 0.8543, 0.514]]}, "method": {"name": "r²SCAN supercell at one k-point, searched from several starting structures in PBEsol, corrected for its size, and set against HSE06's band edges", "program": "VASP 6.6.1, with our DFT code for the band edges and the permittivity, and pydefect 0.10.1 for the correction", "known_error": "Levels of a 4f shell weren't checked against measurement, but in r²SCAN Eu's lay 1.1 and 2.9 eV nearer the valence band, in two crystals, than an empirical model of spectra puts them; formation energies were 0.5 eV off for Schottky and Frenkel pairs, nearly all in halides, and a like calculation of neutral oxygen vacancies was 0.8 eV off."}, "notes": ["Charges from +2 to −1 were calculated, in a supercell of 80 atoms whose images lie 12.1 Å apart. There, at one mean-value k-point, away from Γ, VASP relaxed 17 defect structures with PBEsol, and then, with r²SCAN, the best at each charge that the defect held. A relaxation stops, often at its first step in the second functional, once it is predicted to gain under 4 meV more in the first or 8 meV in the second, and that gain is counted. One that runs out of steps may have up to 50 meV left. The size correction (after Kumagai and Oba) uses a static permittivity of 9.0 to 13.6 by axis. Of the four sites that Cu has, only three were calculated.", "Only the nearest neighbours are listed, so longer bonds may be left out.", "The remaining notes are on the crystal's structure and ground state.", "r²SCAN puts Cu's and Ag's filled d levels too high, so such a compound's gap is typically 0.6 to 1.1 eV too narrow, and can close."], "caution": "Some of these results are doubtful; see the notes after them.", "values": {"stable_charges": null, "transition_levels": null, "formation_energy_with_fermi_level_at_valence_band_top_eV": null, "formation_energy_with_fermi_level_in_mid_gap_eV": null}, "structure": {"cell": {"a": 6.498, "b": 6.388, "c": 9.571, "beta": 102.97}, "sites": [["K", "2a", 0.1749, 0, 0.1363], ["Cu", "2a", 0.1347, 0.4907, 0.3889], ["Cu", "2a", 0.2065, 0.143, 0.5462], ["Cu", "2a", 0.4242, 0.1156, 0.8739], ["Cu", "2a", 0.48, 0.8543, 0.514], ["As", "2a", 0.3014, 0.6392, 0.7474], ["S", "2a", 0.0375, 0.4421, 0.6017], ["S", "2a", 0.1138, 0.9059, 0.8082], ["S", "2a", 0.3438, 0.4379, 0.9481], ["S", "2a", 0.4391, 0.622, 0.341]], "relaxed_in": "r²SCAN", "starting_structure": "a measured one from the Crystallography Open Database"}, "ground_state": {"method": "r²SCAN", "program": "our DFT code", "energy_above_hull_meV_per_atom": 21, "magnetic_order": "none"}, "notes_on_the_results": {"notes": ["The band edges are HSE06's, by our DFT code, 2.2 eV apart. Aligned by the mean electrostatic potential, HSE06's valence-band top lies 0.67 eV below r²SCAN's, and its conduction-band bottom 0.13 eV above r²SCAN's, whose gap is 1.44 eV with the supercell's settings. Unless it is said below, a deep level stays put while those edges move, so its depth changes by that edge's shift.", "The defect's levels aren't settled, since at a charge of +2, +1, 0 and −1 a run didn't finish or didn't settle.", "The study goes on without counting those runs of the defect, so none of the numbers below is settled. That leaves no calculated state at a charge of +2, 0 and −1, though one there may be stable. It may lie far lower, so any formation energy below may be far too high, and any charge beyond those that were calculated is a guess. As the Fermi level rises through the gap, the defect's charge goes from +1 to 0. (+1/0) isn't settled: at a charge of 0, a state that holds its electron may be missing. It isn't known whether the defect can turn negative.", "At a charge of +1, it has 4 S at 2.64 to 2.68 Å, 1 Cu at 3.01 Å and 1 As at 3.09 Å, where Cu had 4 S at 2.28 to 2.42 Å and 1 Cu at 3.14 Å, and lies 0.5 Å off the site.", "Formation energy, not settled: 2.14 eV with the Fermi level in mid-gap (1.02 eV at the valence-band top and 3.13 eV or less at the conduction-band bottom), under the conditions of growth that favour the defect most, with chemical potentials, counted from the elements at 0 K, of −4.62 eV for Yb and −0.08 eV for Cu, in equilibrium with solid Cu₉As₄S₁₂ (structure by analogy), solid CuAsS from the Materials Project, solid KCu₂S₂ from the Materials Project, solid KCu₃S₂ (structure by analogy) and solid K₂Yb₄Cu₄S₉ (structure by analogy). These energies put the crystal 21 meV per atom above its competing phases of other formulas, which is within the functional's error, so it is taken as level with them, which narrows the chemical potentials' range or fixes them.", "At a charge of +2, +1, 0 and −1 at least one starting structure didn't settle, or rearranged the whole cell, and is left out. It didn't settle on every site, so a lower one may have been missed. Where Yb has a partly filled d or f shell, its levels are less sure, since r²SCAN misplaces such a shell. Spin–orbit coupling is left out, though it is strong in the f shell of Yb. Not every starting structure settled in the search for a distortion that traps an electron at a charge of +1, so a lower state at a charge of 0 may have been missed.", "These further numbers aren't settled. With a calculated band mass of 1.1 free-electron masses, a hydrogen-like model would bind the electron at a charge of 0 by roughly 0.13 eV."]}, "run_times": {"this_property": ["Our DFT code, r²SCAN single point (20 atoms, 24 k-points): 24 s on 4 vCPUs (AMD EPYC).", "Our DFT code, HSE06 single point with band energies (20 atoms, 48 k-points, bands at 4 k-points): 4.7 min on 32 vCPUs (AMD EPYC).", "Our DFT code, r²SCAN single point with band energies (20 atoms, 48 k-points, bands at 4 k-points): 16 s on 4 vCPUs (AMD EPYC).", "Our DFT code, r²SCAN DFPT Γ-point phonons, permittivity and Born charges with their ground state (20 atoms, 60 k-points, further k-points of its own for the field's response): 3.3 min on 16 vCPUs (AMD EPYC).", "pydefect, finite-size charge corrections, 8 runs: 2 to 4 s each on 4 vCPUs, summing to 23 s.", "Its runs, timed or not, include those on the perfect crystal, and any on an element, but not those behind its hull of competing phases."]}}